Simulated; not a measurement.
{"material": "amorphous Al₂O₃", "defect": "Sb in place of Al", "method": "These results are calculated by density functional theory, in the hybrid HSE06 unless a key names another functional. The film is modelled by 6 periodic cells, with no surface, which were chosen from 8 for a low energy and a wide gap. First the learned potential PET-MAD-S 1.6 quenched them from the melt at about 60 K/ps, with springs to keep hot anions from pairing. r²SCAN then aged each by keeping whichever of over 100 local disturbances lowered it, and r²SCAN+rVV10 relaxed it to zero stress. Plain r²SCAN then relaxed its atoms once more. Each site is a random Al atom of a cell. The film only relaxes about the defect, and isn't melted or annealed with it, so an impurity that was there during growth may be bonded otherwise. Our plane-wave PAW DFT code relaxed each charge at fixed volume and spin, first in r²SCAN (500 eV) from distorted starts and from the neighbouring charges' structures, and then in HSE06 (450 eV) from the best of those, at the k-point (¼, ¼, ¼), with Γ too for the band edges. Spin–orbit coupling and zero-point motion are left out. Charged cells have Kumagai and Oba's correction, and vertical levels that of Gake et al., both in our own code, with the film's dielectric constants from perturbation theory in r²SCAN, at Γ in one to three of its cells.", "known_error": "In our tests, mostly on vacancies, H and main-group guests in oxides and nitrides, a site's thermodynamic level in HSE06 moved by 0.05 eV in VASP at the same structures (root mean square), by 0.2 in a cell four times as large, and by 0.2 with 60% more starts, which moved a mean of six sites by 0.1. Most hardly moved, and a few by 1 eV or more. Those starts moved HSE06's vertical levels by 0.4 eV, and formation energies in both HSE06 and r²SCAN by 0.2, apart from two sites in Si₃N₄. Where we compared them, HSE06's gaps of such cells lay from about 1.5 eV under measured ones (SiO₂ and AlN) to about 1 over (Nb₂O₅), so whether a level near an edge is in a real film's gap isn't settled.", "check_against_measurements": "In HSE06, eleven vertical levels in amorphous oxides were 0.9 eV from measured absorption, photoemission and detrapping energies (root mean square), which misses our bar of 0.6, though an absorption also has the attraction that these leave out. The error in a change was 1.2 eV, against 2.1 for predicting none. HSE06's thermodynamic levels in two silicate glasses failed against redox potentials in melts: under 80% of pairs were in order, and changes were worse than predicting none. A melt compensates each charge and these cells don't, and the errors follow the defect's charge, by about 1 eV for each unit.", "definitions": "A level is the Fermi level at which two relaxed charges are equal in energy, whatever barrier lies between them. A vertical level keeps the atoms of its first charge, and has no attraction between electron and hole. Each method's edges are its own highest filled and lowest empty levels of the same cell with nothing added. They can be tail states, and they and the film's own traps can lie on the miscoordinated atoms that a fast quench leaves. U is the level at which a charge gains an electron less that at which it loses one. It is given only at sites where every carrier is on or beside the defect, and the spin on the Sb changes in both steps with no bond between anions made or broken, so its mean needn't be the difference of the mean levels. A carrier counts as spread if under about half of it lies in a sphere of 15 atoms' volume. So small a cell can't hold a shallow, hydrogen-like state. A state with no unpaired electron is spin-restricted. Each method has its own state of each charge, which is the lowest that it found, except that one with a spread carrier has to be 0.7 eV lower to count, and one with a carrier trapped elsewhere 0.5 eV. Charges that weren't tried can be lower, as the film itself can trap further carriers. A bond is any contact within 0.45 Å of the covalent radii's sum that no third atom bridges at over 80°. Formation energies have the Fermi level at the method's own valence edge, and exchange atoms with rhombohedral Sb and fcc Al. They leave out what the glass itself gained, where undoing the defect shows a gain. If the Sb held all the change, its formal valence would be the charge plus 3. An atom's spin or share is that in its Voronoi cell.", "charges_tried": ["+2", "+1", "0", "−1"], "site": "4 of 6", "place_angstrom": [7.16, 7.53, 7.83], "bonds_of_the_Al_that_was_there_in_r2scan": "O at 1.77, O at 1.79, O at 1.82, O at 1.86, O at 2.01 Å", "the_host_cells_atoms_by_number_of_bonds_in_r2scan": {"Al": {"4": 21, "5": 19, "6": 4}, "O": {"2": 3, "3": 55, "4": 8}}, "structure_before_relaxing_made_from_the_r2scan_host": {"lattice_angstrom": [[10.424, -0.027, -0.093], [-0.027, 10.313, 0.183], [-0.093, 0.183, 10.787]], "positions_angstrom": {"Al1": [9.85, 7.89, 7.23], "Al2": [8.38, 10.27, 3.46], "Al3": [8.18, 6.14, 5.24], "Al4": [0.93, 5.05, 7.98], "Al5": [5.69, 5.9, 3.45], "Al6": [1.79, 2.8, 6.66], "Al7": [2.08, 7.62, 9.2], "Al8": [0.08, 8.21, 1.06], "Al9": [9.79, 3.28, 1.02], "Al10": [8.71, 2.98, 4.95], "Al11": [10.12, 2.55, 9.22], "Al12": [8.47, 6.77, 2.45], "Al13": [10.08, 0.54, 0.66], "Al14": [3.24, 4.98, 10.33], "Al15": [7.33, 9.26, 1.21], "Al16": [2.07, 2.69, 1.3], "Al17": [3.7, 8.1, 3.71], "Al18": [0.57, 10.31, 8.27], "Al19": [4.55, 8.71, 7.82], "Al20": [1.11, 3.77, 4.0], "Al21": [7.0, 4.53, 1.14], "Al22": [7.27, 2.22, 7.83], "Al23": [0.56, 6.94, 4.16], "Al24": [3.09, 0.66, 7.78], "Al25": [1.94, 8.87, 6.0], "Al26": [5.42, 0.74, 9.89], "Al27": [2.8, 9.81, 0.2], "Al28": [8.32, 0.25, 6.35], "Al29": [4.83, 7.76, 10.85], "Al30": [5.78, 5.76, 9.36], "Al31": [1.36, 9.85, 2.83], "Al32": [8.49, 5.01, 8.98], "Al33": [4.83, 2.98, 2.82], "Al34": [5.96, 4.3, 5.68], "Al35": [7.58, 2.14, 2.01], "Al36": [8.29, 9.9, 9.42], "Al37": [4.92, 10.07, 2.38], "Al38": [0.58, 5.84, 0.12], "Al39": [6.44, 8.54, 5.09], "Al40": [3.32, 6.19, 6.44], "Al41": [2.79, 5.4, 2.52], "Al42": [4.75, 3.17, 8.2], "Al43": [2.83, 1.24, 3.98], "O44": [5.56, 4.17, 3.92], "O45": [1.97, 10.01, 4.57], "O46": [4.52, 1.31, 3.33], "O47": [7.72, 4.46, 5.35], "O48": [6.88, 5.97, 2.14], "O49": [10.33, 3.52, 5.09], "O50": [4.58, 10.24, 8.76], "O51": [5.96, 8.41, 6.79], "O52": [3.22, 9.2, 2.4], "O53": [8.24, 1.85, 3.64], "O54": [3.39, 2.39, 7.51], "O55": [9.81, 0.73, 9.14], "O56": [4.82, 5.53, 5.99], "O57": [9.09, 9.28, 0.43], "O58": [5.7, 8.5, 1.32], "O59": [8.51, 8.28, 8.72], "O60": [3.24, 8.37, 10.4], "O61": [0.69, 3.5, 2.28], "O62": [7.19, 5.14, 10.3], "O63": [3.4, 7.29, 7.88], "O64": [0.7, 7.7, 10.39], "O65": [2.95, 3.34, 10.73], "O66": [8.33, 1.98, 6.3], "O67": [3.35, 9.64, 6.79], "O68": [8.52, 3.22, 8.68], "O69": [0.81, 8.07, 2.81], "O70": [9.85, 5.92, 7.98], "O71": [3.28, 3.71, 2.51], "O72": [7.43, 0.41, 7.87], "O73": [9.67, 6.57, 1.18], "O74": [8.33, 7.39, 6.39], "O75": [7.07, 5.76, 8.03], "O76": [0.75, 3.31, 8.11], "O77": [4.43, 4.73, 8.86], "O78": [4.77, 5.8, 0.14], "O79": [2.07, 4.93, 6.65], "O80": [6.86, 10.19, 10.44], "O81": [9.73, 9.74, 6.96], "O82": [2.08, 0.24, 9.22], "O83": [9.32, 6.28, 3.92], "O84": [8.41, 3.87, 1.92], "O85": [2.13, 5.55, 0.95], "O86": [8.74, 1.76, 0.73], "O87": [8.11, 8.49, 2.66], "O88": [1.13, 9.77, 0.95], "O89": [5.97, 3.09, 6.9], "O90": [7.7, 9.79, 5.05], "O91": [1.84, 5.76, 9.33], "O92": [1.09, 8.53, 7.98], "O93": [2.3, 2.68, 4.87], "O94": [6.9, 0.36, 2.12], "O95": [0.58, 2.12, 0.19], "O96": [2.08, 1.26, 2.37], "O97": [9.89, 4.59, 10.34], "O98": [0.5, 7.74, 5.73], "O99": [5.18, 9.02, 3.98], "O100": [2.96, 7.53, 5.2], "O101": [1.43, 1.04, 6.93], "O102": [5.89, 2.27, 9.2], "O103": [5.72, 7.63, 9.23], "O104": [1.58, 5.5, 3.81], "O105": [10.02, 0.15, 2.51], "O106": [4.37, 0.39, 0.47], "O107": [6.69, 6.85, 4.54], "O108": [6.06, 3.04, 1.57], "O109": [4.11, 6.49, 2.99], "Sb110": [7.16, 7.53, 7.83]}}, "gap_in_hse06_ev": 5.44, "gap_in_r2scan_ev": 4.34, "levels": [{"charges": "+2/+1", "above_valence_edge_in_hse06_ev": 2.47, "below_conduction_edge_in_hse06_ev": 2.97, "above_valence_edge_in_r2scan_ev": 1.56}, {"charges": "+1/0", "above_valence_edge_in_hse06_ev": 1.21, "below_conduction_edge_in_hse06_ev": 4.22, "above_valence_edge_in_r2scan_ev": 0.35}, {"charges": "0/−1", "above_valence_edge_in_hse06_ev": 4.56, "below_conduction_edge_in_hse06_ev": 0.87, "above_valence_edge_in_r2scan_ev": 3.62}, {"charges": "+2/0", "above_valence_edge_in_hse06_ev": 1.84, "below_conduction_edge_in_hse06_ev": 3.6, "above_valence_edge_in_r2scan_ev": 0.95}], "vertical_levels": [{"from_charge": "+2", "to_charge": "+1", "above_valence_edge_in_hse06_ev": 4.19, "below_conduction_edge_in_hse06_ev": 1.25}, {"from_charge": "+1", "to_charge": "+2", "above_valence_edge_in_hse06_ev": 0.7, "below_conduction_edge_in_hse06_ev": 4.74}, {"from_charge": "+1", "to_charge": "0", "above_valence_edge_in_hse06_ev": 4.03, "below_conduction_edge_in_hse06_ev": 1.41}, {"from_charge": "0", "to_charge": "+1", "above_valence_edge_in_hse06_ev": -0.38, "below_conduction_edge_in_hse06_ev": 5.81, "notes_on_hse06": ["Here it lies within the valence band."]}, {"from_charge": "−1", "to_charge": "0", "above_valence_edge_in_hse06_ev": 2.09, "below_conduction_edge_in_hse06_ev": 3.35}], "u_by_charge_in_hse06_ev": {"+1": -1.25, "0": 3.35}, "states_in_hse06": [{"charge": "+2", "unpaired_electrons": 0, "lowest_of_the_charges_tried_at_fermi_levels": "below 1.84 eV", "formation_energy_in_r2scan_ev": 4.3, "correction_included_in_hse06_ev": 1.36, "bonds_of_the_added_Sb": "O at 1.86, O at 1.89, O at 1.93, O at 1.96, O at 1.97 Å", "unpaired_electrons_tried_in_either_method": [0], "starts": {"HSE06": 1, "r²SCAN": 14}, "largest_force_ev_per_angstrom": 0.055, "relaxed_positions_of_atoms_that_moved_over_0.15_angstrom": {"Al1": [10.02, 7.79, 7.11], "Al19": [4.41, 8.82, 7.7], "Al30": [5.74, 5.62, 9.5], "Al32": [8.57, 4.92, 9.08], "O59": [8.5, 8.28, 8.93], "O81": [9.68, 9.6, 7.03], "O103": [5.76, 7.5, 9.32]}}, {"charge": "+1", "unpaired_electrons": 1, "carriers": "on or beside the defect", "formation_energy_in_r2scan_ev": 5.86, "correction_included_in_hse06_ev": 0.44, "bonds_of_the_added_Sb": "O at 1.95, O at 1.98, O at 2.03, O at 2.07, O at 2.10 Å", "atoms_with_most_spin": [{"atom": "Sb110", "spin": 0.34}, {"atom": "O51", "spin": 0.18, "from_the_added_atom_angstrom": 2.1, "bonds": "Al at 1.75, Al at 1.77, Sb at 2.10 Å"}, {"atom": "O59", "spin": 0.18, "from_the_added_atom_angstrom": 2.0, "bonds": "Al at 1.84, Sb at 1.98, Al at 2.07 Å"}, {"atom": "O103", "spin": 0.12, "from_the_added_atom_angstrom": 2.1, "bonds": "Al at 1.81, Al at 1.81, Sb at 2.07 Å"}], "unpaired_electrons_tried_in_either_method": [1], "starts": {"HSE06": 1, "r²SCAN": 15}, "largest_force_ev_per_angstrom": 0.017, "relaxed_positions_of_atoms_that_moved_over_0.15_angstrom": {"Al19": [4.37, 8.84, 7.58], "Al29": [4.79, 7.66, 11.02], "Al30": [5.78, 5.64, 9.52], "Al39": [6.42, 8.58, 4.94], "O51": [5.75, 8.43, 6.58], "O59": [8.8, 8.29, 8.85], "O67": [3.22, 9.78, 6.69], "O78": [4.75, 5.69, 0.27], "O103": [5.78, 7.45, 9.52], "Sb110": [7.14, 7.69, 7.97]}}, {"charge": "0", "unpaired_electrons": 0, "carriers": "on or beside the defect", "lowest_of_the_charges_tried_at_fermi_levels": "above 1.84 eV and below 4.56 eV", "formation_energy_in_r2scan_ev": 6.2, "bonds_of_the_added_Sb": "O at 1.99, O at 2.02, O at 2.18, O at 2.22, O at 2.23, Al at 2.98 Å", "unpaired_electrons_tried_in_either_method": [0, 2], "starts": {"HSE06": 2, "r²SCAN": 33}, "largest_force_ev_per_angstrom": 0.018, "relaxed_positions_of_atoms_that_moved_over_0.15_angstrom": {"Al1": [10.11, 7.87, 6.76], "Al3": [8.6, 6.04, 5.44], "Al4": [0.92, 5.08, 7.57], "Al5": [5.68, 5.95, 3.65], "Al6": [1.67, 2.7, 6.53], "Al11": [10.09, 2.75, 9.27], "Al14": [2.94, 5.0, 10.23], "Al21": [6.95, 4.51, 1.32], "Al23": [0.66, 7.01, 4.06], "Al25": [2.01, 9.02, 5.91], "Al29": [4.67, 7.75, 10.99], "Al30": [5.51, 5.76, 9.45], "Al32": [8.2, 4.89, 9.26], "Al34": [6.09, 4.41, 5.67], "Al36": [8.26, 10.26, 9.54], "Al38": [0.17, 5.95, -0.27], "Al39": [6.57, 8.38, 5.2], "Al41": [2.73, 5.45, 2.31], "Al42": [4.59, 3.2, 8.14], "O45": [2.09, 10.09, 4.49], "O47": [7.89, 4.41, 5.45], "O49": [10.5, 3.34, 5.17], "O51": [6.05, 8.39, 6.92], "O55": [9.79, 0.92, 9.1], "O56": [4.93, 5.73, 5.67], "O59": [9.18, 6.34, 9.04], "O62": [6.87, 5.04, 10.43], "O64": [0.64, 7.84, 10.25], "O65": [2.84, 3.34, 10.61], "O69": [0.91, 8.04, 2.65], "O70": [10.25, 6.03, 6.51], "O73": [9.53, 6.65, 1.08], "O75": [6.86, 5.77, 8.13], "O76": [0.64, 3.38, 7.99], "O77": [4.23, 4.76, 8.78], "O78": [4.46, 5.81, 0.14], "O79": [2.3, 4.84, 6.53], "O80": [6.82, 10.37, 10.54], "O81": [9.49, 9.55, 7.37], "O85": [1.87, 5.53, 0.77], "O89": [5.88, 3.21, 6.88], "O91": [1.56, 5.82, 9.1], "O92": [1.19, 8.51, 7.72], "O97": [9.76, 4.39, 10.37], "O98": [0.43, 8.28, 5.31], "O99": [5.28, 8.85, 4.07], "O101": [1.34, 0.91, 6.82], "O102": [5.74, 2.3, 9.13], "O103": [5.57, 7.61, 9.42], "O107": [6.98, 6.76, 4.6], "Sb110": [7.52, 7.63, 8.33]}}, {"charge": "−1", "unpaired_electrons": 1, "carriers": "on or beside the defect", "lowest_of_the_charges_tried_at_fermi_levels": "above 4.56 eV", "formation_energy_in_r2scan_ev": 9.82, "correction_included_in_hse06_ev": -0.17, "bonds_of_the_added_Sb": "O at 2.05, O at 2.10, O at 2.17, Al at 2.85 Å", "atoms_with_most_spin": [{"atom": "Sb110", "spin": 0.43}, {"atom": "Al36", "spin": 0.14, "from_the_added_atom_angstrom": 2.8, "bonds": "O at 1.76, O at 1.81, O at 1.81, O at 1.93, Sb at 2.85 Å"}, {"atom": "O75", "spin": 0.14, "from_the_added_atom_angstrom": 2.5, "bonds": "Al at 1.91, Al at 1.92, Al at 2.05 Å"}], "other_minima": [{"uncorrected_energy_over_this_in_hse06_ev": 0.12, "unpaired_electrons": 1}], "unpaired_electrons_tried_in_either_method": [1], "starts": {"HSE06": 2, "r²SCAN": 31}, "largest_force_ev_per_angstrom": 0.027, "relaxed_positions_of_atoms_that_moved_over_0.15_angstrom": {"Al1": [10.11, 7.98, 6.69], "Al3": [8.65, 6.1, 5.41], "Al4": [0.66, 5.18, 7.67], "Al5": [5.71, 5.88, 3.7], "Al9": [9.83, 3.22, 1.17], "Al11": [10.09, 2.75, 9.33], "Al14": [3.0, 5.0, 10.23], "Al22": [7.14, 2.29, 7.8], "Al25": [1.99, 9.08, 5.91], "Al29": [4.69, 7.73, 10.96], "Al30": [5.57, 5.73, 9.35], "Al32": [8.19, 4.89, 9.04], "Al33": [4.9, 3.07, 2.96], "Al34": [6.19, 4.67, 6.06], "Al36": [8.25, 10.25, 9.52], "Al38": [0.3, 5.83, -0.31], "Al39": [6.56, 8.4, 5.21], "Al41": [2.75, 5.43, 2.37], "Al42": [4.6, 3.19, 8.14], "O44": [5.71, 4.15, 4.08], "O45": [2.15, 10.11, 4.49], "O47": [7.94, 4.49, 5.55], "O49": [10.45, 3.37, 5.16], "O51": [6.08, 8.44, 6.95], "O55": [9.8, 0.9, 9.13], "O56": [4.84, 5.77, 5.77], "O59": [9.62, 5.87, 8.64], "O62": [6.99, 5.17, 10.34], "O64": [0.59, 7.78, 10.21], "O68": [8.37, 3.17, 8.75], "O69": [0.91, 8.0, 2.67], "O70": [10.4, 6.18, 6.22], "O72": [7.31, 0.49, 7.92], "O73": [9.52, 6.62, 1.01], "O74": [8.38, 7.5, 6.54], "O75": [6.75, 5.41, 7.89], "O76": [0.58, 3.4, 8.03], "O77": [4.23, 4.75, 8.78], "O78": [4.56, 5.79, 0.11], "O80": [6.83, 10.4, 10.54], "O81": [9.51, 9.64, 7.3], "O83": [9.43, 6.35, 3.84], "O85": [1.94, 5.53, 0.81], "O91": [1.68, 5.81, 9.14], "O92": [1.17, 8.53, 7.71], "O97": [9.84, 4.33, 10.46], "O98": [0.38, 8.47, 5.25], "O99": [5.25, 8.85, 4.1], "O100": [2.75, 7.52, 5.17], "O102": [5.73, 2.31, 9.16], "O103": [5.55, 7.61, 9.32], "O107": [6.94, 6.75, 4.69], "Sb110": [7.49, 7.77, 8.36]}}]}